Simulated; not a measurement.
{"material": "amorphous Sb₂₅Ge₂₁Se₅₄", "nominal_atomic_percent": {"Ge": 21.0, "Sb": 25.0, "Se": 54.0}, "how_its_cells_were_made": "A learned potential (a NEP) cooled 6 melts of about 100 atoms (starting temperature 1200 K) at 0.7 K/ps, under 0.3 GPa, and another, PET-MAD, annealed them. VASP, in r²SCAN+rVV10 without spin, then relaxed each glass's atoms and volume at 0 K. The melts were cooled under a load, which was chosen to bring six trial glasses near their measured densities. So fast a quench leaves more disorder than a real glass has, and the composition may really crystallise or unmix.", "cells": 6, "density": {"method": "The volume that VASP's r²SCAN+rVV10 gave after the learned potential's quench.", "known_error": "It was about 4% under the measured density in 32 chalcogenide glasses and films.", "g_per_cm3": 4.97}, "thermal_conductivity": {"method": "Calculated by the harmonic theory of Allen and Feldman, in r²SCAN+rVV10 without spin, by our plane-wave PAW DFT code. That relaxed each cell's atoms again at its volume, to 0.003 eV/Å, and found its force constants by perturbation theory, at 300 eV and Γ. They were interpolated to 4×4×4 wavevectors, with the long-ranged forces of the Born charges. A mode's diffusivity sums its couplings to the others by the heat flux, and we gave that sum's delta function a Gaussian's standard deviation of 0.35 to 0.38 meV, which is four spacings of the lower half of the modes. The modes have Bose–Einstein statistics, and the structure is frozen at every temperature. Anharmonicity, the long free paths of sound waves, any electrons' heat and a film's interfaces are left out.", "known_error": "It usually reads low, and it failed its check on changes. For about 35 chalcogenide glasses and films at room temperature, it gave a median of about 0.75 of the measured value, and 0.6 to 1.15 for eight in ten. Most bulk selenides read about 0.7, as did Ge₂Sb₂Te₅, the best-measured film, while one laboratory's films and two Te-rich glasses mostly read high. It followed the changes among bulk Ge–Ga–Se glasses, but among like tellurides it did worse than assuming none. Other temperatures are unchecked, and many such glasses soften or crystallise below 600 K.", "numerical_tests": "In tests on about ten chalcogenide cells, another k-point moved the value at 300 K by up to 4%, and the recommended 500 eV by about 1% at most. Leaving out the Born charges' forces lowered it by 2 to 6%. VASP's force constants, with our own sum, gave 7% more in one cell. Twice the atoms moved GeSe₂'s by −1 ± 3%.", "cautions": ["Some of these results are doubtful; see the notes after them."], "at_300_k_w_per_m_k": 0.16, "its_standard_error_over_the_cells": 0.003, "by_cell_at_300_k_w_per_m_k": {"1": 0.16, "2": 0.156, "3": 0.164, "4": 0.147, "5": 0.168, "6": 0.164}, "thermal_diffusivity_at_300_k_mm2_per_s": 0.119, "by_temperature_w_per_m_k": {"100 K": 0.144, "150 K": 0.153, "200 K": 0.157, "250 K": 0.159, "300 K": 0.16, "400 K": 0.161, "500 K": 0.161, "600 K": 0.162}, "notes_on_the_results": {"cautions": ["In cell 5, some interpolated modes away from Γ are imaginary, and are left out."]}}, "minimum_thermal_conductivity": {"method": "Cahill and Pohl's formula, for comparison, with the speeds of sound from Voigt's averages of VASP's r²SCAN+rVV10 elastic constants. For those a learned potential proposed how the ions follow a strain.", "known_error": "It reads high. For about 35 chalcogenides, the value at 300 K was a median 1.3 times the measured one, and 1.1 to 2.1 for eight in ten. Such cells' Young's moduli average about 14% under the measured ones, so the speeds are probably a little low.", "longitudinal_and_transverse_speeds_km_per_s": [2.42, 1.32], "at_300_k_w_per_m_k": 0.29, "at_high_temperature_w_per_m_k": 0.3}, "thermodynamics": {"method": "Our harmonic sums over the same r²SCAN+rVV10 modes of our DFT code, at constant volume.", "known_error": "They weren't checked against measurements. They leave out anharmonicity, expansion, the glass transition and the configurational entropy.", "heat_capacity_j_per_g_k": {"100 K": 0.207, "150 K": 0.241, "200 K": 0.257, "250 K": 0.266, "300 K": 0.27, "400 K": 0.275, "500 K": 0.278, "600 K": 0.279}, "vibrational_entropy_at_300_k_j_per_k_and_mole_of_atoms": 42.7, "zero_point_energy_mev_per_atom": 24.3}, "vibrations": {"method": "Our sums over the same harmonic r²SCAN+rVV10 modes and Allen–Feldman diffusivities of our DFT code, with the cells pooled. A participation ratio is 1 where all atoms share a mode's energy equally.", "known_error": "They weren't checked against measurements. In four cells of various glasses, VASP's wavenumbers agreed within about 5 cm⁻¹ (root mean square). So small a cell describes the lowest band poorly, and overstates a localised mode's participation ratio.", "columns": ["per cent of the modes", "their mean diffusivity in mm²/s", "per cent of the conductivity at 300 K", "their mean participation ratio at Γ", "per cent of the infrared intensity at Γ, by the Born charges of every cell"], "by_wavenumber_per_cm": {"0 to 20": [2.1, 0.552, 10.0, 0.42, 0.5], "20 to 40": [8.8, 0.292, 22.4, 0.45, 2.3], "40 to 60": [11.4, 0.21, 20.8, 0.47, 3.5], "60 to 80": [12.3, 0.162, 17.4, 0.47, 6.2], "80 to 100": [10.8, 0.116, 10.8, 0.42, 6.0], "100 to 120": [7.8, 0.077, 5.2, 0.33, 7.7], "120 to 140": [5.2, 0.045, 2.0, 0.18, 6.9], "140 to 160": [5.0, 0.04, 1.7, 0.15, 8.9], "160 to 180": [5.9, 0.046, 2.3, 0.17, 12.4], "180 to 200": [7.9, 0.048, 3.1, 0.19, 12.3], "200 to 220": [8.1, 0.042, 2.8, 0.19, 9.4], "220 to 240": [3.8, 0.015, 0.4, 0.07, 4.5], "240 to 260": [3.2, 0.017, 0.4, 0.07, 6.8], "260 to 280": [4.1, 0.016, 0.5, 0.07, 6.4], "280 to 300": [2.8, 0.01, 0.2, 0.06, 4.5], "300 to 320": [0.9, 0.004, 0.0, 0.04, 1.6], "320 to 340": [0.1, 0.001, 0.0, 0.02, 0.1]}}, "dielectric_response": {"method": "Perturbation theory in r²SCAN+rVV10 by our DFT code, on one shifted k-point, with the ions' part from the harmonic modes at Γ. One soft mode can dominate that part in a cell, so these are medians over every cell.", "known_error": "These weren't checked against measurements, and defect levels in a quenched cell's gap can inflate them. In 99 chalcogenide cells the electronic constant was a median 6% above that of a method in VASP, and the static one 9%. In cells 1, 3, 4, 5 and 6, the program warned that the k-points may be too few for this response.", "electronic_dielectric_constant": 11.0, "static_dielectric_constant": 24.8, "mean_born_charges_e": {"Ge": 2.29, "Sb": 2.24, "Se": -1.91}}, "run_times": ["r²SCAN+rVV10 relaxation, perturbation theory with a field and Allen–Feldman sums in our DFT code, 6 runs (96 to 104 atoms): 845 to 1,281 s each on 16 vCPUs (AMD EPYC)."]}